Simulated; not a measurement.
{"formula": "Hf2S", "space_group": "P6_3/mmc", "property": "band gap", "method": {"name": "HSE06, without phonons or spin–orbit coupling", "program": "dft", "known_error": "In our tests HSE06 closed several narrow gaps, of up to 0.3 eV, and an optical one of 0.75 eV. A zero can also be false where the real crystal has a lower symmetry."}, "notes": ["The calculation keeps the crystal's symmetry, so it could miss a gap that needs orbitals or charges to order, or atoms to pair."], "structure": {"cell": {"a": 3.381, "c": 11.739}, "sites": [["Hf", "4f", "1/3", "2/3", 0.1005], ["S", "2b", 0, 0, 0.25]], "relaxed_in": "r²SCAN", "starting_structure": "a calculated one from the Materials Project"}, "values": {"band_gap_eV": 0.0}, "ground_state": {"method": "r²SCAN", "program": "dft", "energy_above_hull_meV_per_atom": 0, "band_gap_eV": 0.0, "band_gap_with_spin_orbit_eV": 0.0, "magnetic_order": "none"}, "run_times": {"this_property": ["HSE06 single point with band energies (6 atoms, 192 k-points, bands at 3 k-points): 46 s on 16 vCPUs (AMD EPYC)."]}}